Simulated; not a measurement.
{"material": "amorphous Ti₇₀Al₃₀ oxide", "family": "amorphous high-κ oxides", "design": {"base": "Ti", "second": "Al", "second_percent": 30, "third": null, "third_percent": 0, "fourth": null, "fourth_percent": 0, "nitrogen": 0}, "nominal_atomic_percent": {"Al": 10.53, "O": 64.91, "Ti": 24.56}, "method": "The learned potential PET-MAD-S 1.6 cooled 6 melts of about 98 atoms (starting temperature 2900 to 3300 K) at 63 to 73 K/ps, with its pressure corrected to DFT's, to 45% of their starting temperature, and then to 300 K in a few ps. r²SCAN+rVV10 then relaxed each glass's atoms and volume at 0 K. Springs kept the hot anions from pairing. So fast a quench leaves more disorder than a real glass has, and the composition may really crystallise or unmix. VASP then calculated the cells in r²SCAN+rVV10 at one k-point, without spin. A cell counts as relaxed if no force is over 0.15 eV/Å. A learned potential proposes how the ions follow a strain or a field, and directions in which it slides are pinned. That can leave one cell's modulus a fifth too high. The moduli are Voigt's averages, an upper bound. Neighbours are counted within 1.32 times the cation's usual distance to its three nearest anions, and their means are over the cations. The mean bond length averages each kind of bond's median. The formation energy is from the elements' crystals and molecules, whose runs had their own cutoff and k-meshes, with no correction. The electrons' responses are plain r²SCAN's. The spectrum is of independent electrons on a finer mesh, with the empty bands raised by HSE06's shift. Tauc's line is fitted where α is 30,000 to 200,000 per cm, and no gap is given where it ends well below the cells' lowest transitions. The index is at 633 nm, from ε∞ in a finite field, with that spectrum's dispersion.", "check_against_measurements": {"summary": "Against measurements on dense films and bulk glasses of oxides and oxynitrides, this method's mean error, and its root-mean-square error in a change, were: density 1% low and 5% (45 cases); Young's modulus 18% low and 21% (29 cases); index 1% high and 3% (34 cases); dielectric constant κ 3% low and 37% (76 cases); Tauc gap 13% low and 23% (31 cases, and 1 with no value). Over amorphous materials of all sorts, they were 1% high and 2% for 50 bond lengths, and 1% high and 13% for 53 coordination numbers. No formation energy or thermal conductivity was compared.", "properties": {"density": {"bar": "met", "least_change_taken_as_resolved": "12%"}, "Young's modulus": {"bar": "missed, with an error in a change of 21% (23% among films), against a bar of 11% and 64% for predicting no change", "least_change_taken_as_resolved": "26%"}, "refractive index": {"bar": "missed, with an error in a change of 4.1% among films, against a bar of 3.5% and 19% for predicting no change", "least_change_taken_as_resolved": "7%"}, "dielectric constant κ": {"bar": "missed, with an error in a change of 37% (45% among films), against a bar of 15% and 90% for predicting no change", "least_change_taken_as_resolved": "57%"}, "Tauc gap": {"bar": "missed, with an error in a change of 23%, against a bar of 9% and 39% for predicting no change", "least_change_taken_as_resolved": "26%"}, "mean bond length": {"bar": "missed, with an error in a change of 2.7% among films, against a bar of 2% and 22% for predicting no change", "least_change_taken_as_resolved": "4%"}, "mean coordination number": {"bar": "missed, with an error in a change of 13% (15% among films), against a bar of 10% and 69% for predicting no change", "least_change_taken_as_resolved": "17%"}}}, "density_g_per_cm3": {"mean": 3.723, "standard_error": 0.03, "cells": 6}, "youngs_modulus_gpa": {"mean": 136.099, "standard_error": 5.254, "cells": 6}, "refractive_index": {"mean": 2.208, "standard_error": 0.006, "cells": 4}, "static_dielectric_constant": {"mean": 20.544, "standard_error": 0.163, "cells": 4}, "tauc_gap_ev": {"mean": 4.093, "standard_error": 0.033, "cells": 4}, "mean_coordination": {"mean": 5.348, "standard_error": 0.024, "cells": 6}, "mean_bond_length_angstrom": {"mean": 1.906, "standard_error": 0.001, "cells": 6}, "formation_energy_ev_per_atom": {"mean": -3.264, "standard_error": 0.002, "cells": 6}, "reuss_lower_bound_on_youngs_modulus_gpa": 122.968, "neighbours": {"Al": {"O": {"number": 4.823, "median_distance_angstrom": 1.822}}, "O": {"Al": {"number": 0.781, "median_distance_angstrom": 1.822}, "Ti": {"number": 2.11, "median_distance_angstrom": 1.937}}, "Ti": {"O": {"number": 5.572, "median_distance_angstrom": 1.937}}}, "spectrum": {"note": "Near and below the gap it includes the defect states that so fast a quench leaves.", "photon_energy_ev": [3.1, 3.6, 4.1, 4.6, 5.1, 5.6, 6.1, 6.6, 7.1], "epsilon_2": [0.0, 0.017, 0.087, 0.863, 3.149, 5.148, 5.665, 5.5, 5.13]}, "notes_on_the_results": {"remarks": ["HSE06's highest filled and lowest empty levels at Γ, which may be a defect's, lie 3.26, 3.66, 4.12, 4.20 eV apart in the cells. It puts the six levels on each side of the gap 1.22 eV further apart, on average, than r²SCAN does.", "Tauc's line is fitted to the cells' mean r²SCAN spectrum of independent electrons, raised by that much, where α is 30,000 to 200,000 cm⁻¹. α first reaches 10,000 cm⁻¹ at 4.20 eV and 100,000 cm⁻¹ at 4.70 eV.", "The cells' own indices are 2.214, 2.209, 2.218, 2.189, and those cells' mean density is 3.682 g/cm³."]}, "run_times": ["melt and quench on the learned potential PET-MAD-S 1.6 (with VASP's single points, to correct its pressure), 6 runs (97 to 102 atoms): 3,220 to 7,972 s each on 4 vCPUs (AMD EPYC, Intel Xeon).", "r²SCAN+rVV10 relaxation in VASP, 6 runs (97 to 102 atoms): 790 to 5,693 s each on 16 vCPUs (AMD EPYC, Intel Xeon).", "r²SCAN response to a field in VASP, 4 runs (97 atoms): 751 to 1,903 s each on 16 vCPUs (AMD EPYC, Intel Xeon).", "r²SCAN+rVV10 force constants in VASP, 4 runs (97 atoms): 517 to 1,872 s each on 16 vCPUs (Intel Xeon).", "r²SCAN+rVV10 elastic constants in VASP, 6 runs (97 to 102 atoms): 797 to 3,746 s each on 16 vCPUs (AMD EPYC, Intel Xeon).", "HSE06 levels in VASP, 4 runs (97 atoms): 128 to 283 s each on 16 vCPUs (AMD EPYC, Intel Xeon).", "r²SCAN optical spectrum in VASP, 4 runs (97 atoms): 378 to 709 s each on 16 vCPUs (AMD EPYC, Intel Xeon).", "r²SCAN response to a field in VASP (again, by damped steps, as the Born charges had missed their sum rule) (97 atoms): 2,454 s on 16 vCPUs (AMD EPYC)."]}